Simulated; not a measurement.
{"formula": "EuZrS3", "space_group": "Pnma", "property": "relaxed structure and formation energy", "method": {"name": "r²SCAN", "program": "dft", "known_error": "On compounds other than oxides and halides in our tests, it missed measured formation enthalpies by 0.06 eV per atom and volumes by 1.6% on average. Its competing phases and elements may have used one too. Put on one zero, their energies agreed within 0.13 meV per atom in nine of ten, but about one magnetic run in fifty ended in another state."}, "notes": ["A learned potential took the relaxation's first steps, and DFT finished it. No distortion of lower symmetry was looked for, except any that an order of spins or orbitals brings, so the crystal may be unstable against one.", "The hull is built from a list of measured and predicted phases of these elements, in the same method. Most of those were relaxed by a learned potential and then loosely by DFT, which in a few left the potential's cell as it was.", "In our tests the cohesive energies of 22 transition metals missed by 0.4 eV per atom on average, and a compound carries its elements' errors in proportion.", "A label such as S1 counts that element's sites, in the structure's order.", "Our list of phases has no other structure of this formula, so none was compared.", "r²SCAN can make the volume of a compound of divalent Eu 5% too small.", "r²SCAN can choose the wrong magnetic order, or give one to a crystal that really has none."], "caution": "Some of these results are doubtful; see the notes after them.", "values": {"formation_energy_eV_per_atom": -2.096, "energy_above_hull_meV_per_atom": 0, "cohesive_energy_eV_per_atom": 5.44, "band_gap_eV": 0.06, "gap_is_direct": true, "least_direct_gap_eV": 0.06, "density_g_per_cm3": 4.91, "volume_Å3_per_atom": 22.94, "magnetic_order": "antiferromagnetic", "kind_of_order_is_decided_in_this_method": false, "net_moment_μB_per_formula_unit": 0.0, "dimensions_of_bonding": 3, "is_polar": false, "nearest_neighbours_Å": {"Zr–S": 2.54, "Eu–S": 2.89}, "neighbours": {"Eu": "8 S at 2.89 to 3.38 Å [1 more S at 3.94 Å]", "Zr": "6 S (2 at 2.54, 2 at 2.56 and 2 at 2.58 Å) [ZrS₆ octahedron]", "S1": "2 Zr at 2.54 Å (144° apart) and 2 Eu at 2.89 and 2.90 Å", "S2": "2 Zr at 2.56 and 2.58 Å (143° apart) and 3 Eu (1 at 2.94, 1 at 3.07 and 1 at 3.38 Å)"}, "shortest_distances_of_other_pairs_Å": {"Eu–Zr": 3.8}, "lowest_mixture_of_other_formulas": [{"formula": "Eu5Zr3S12", "space_group": "P-62m", "share_of_atoms": 0.571, "formation_energy_eV_per_atom": -2.132, "structure_is_from": "the Materials Project"}, {"formula": "EuZr4S8", "space_group": "R-3m", "share_of_atoms": 0.371, "formation_energy_eV_per_atom": -1.947, "structure_is_by_analogy": true}, {"formula": "EuS", "space_group": "Fm-3m", "share_of_atoms": 0.057, "formation_energy_eV_per_atom": -2.456, "structure_is_from": "the Materials Project"}], "energy_above_that_mixture_meV_per_atom": -14}, "measured": ["Measured: optical gap 1.09 eV (at an unstated temperature, by ultraviolet-visible-near-infrared spectroscopy).", "Measured: volume 22.28 Å³/atom (296 K, diffraction)."], "structure": {"cell": {"a": 7.153, "b": 9.689, "c": 6.621}, "sites": [["Eu", "4c", 0.0924, 0.25, 0.4674], ["Zr", "4a", 0, 0, 0], ["S", "4c", 0.4733, 0.25, 0.6141], ["S", "8d", 0.192, 0.5571, 0.6837]], "relaxed_in": "r²SCAN", "before_relaxation": {"source": "a calculated one from the Materials Project", "space_group": "Pnma", "cell": {"a": 7.154, "b": 9.666, "c": 6.565}, "sites": [["Eu", "4c", 0.097, 0.25, 0.4646], ["Zr", "4a", 0, 0, 0], ["S", "4c", 0.4719, 0.25, 0.6185], ["S", "8d", 0.19, 0.5592, 0.6801]]}}, "notes_on_the_results": {"notes": ["Through its 8 S, Eu shares faces with 2 Zr, edges with 4 Eu and 4 Zr, and corners with 6 Eu and 2 Zr. Through its 6 S, Zr shares faces with 2 Eu, edges with 4 Eu, and corners with 2 Eu and 6 Zr (Zr–S–Zr 143 to 144°).", "The formation energy is relative to distorted bcc Eu (antiferromagnetic in r²SCAN), ω-Zr (lower in r²SCAN than its usual form) and orthorhombic S₈.", "The relaxed crystal is itself among the listed phases, one from the Materials Project, and the Materials Project or the COD lists a sample in its space group.", "The magnetic order is undecided, since the lowest states are too close to rank with confidence.", "The band gap is direct, at Γ. The valence bands are as high at the zone-boundary point k = (0, 0.5, 0), to within 0.01 eV. r²SCAN puts europium's filled 4f states too high, so the real gap may be much wider than r²SCAN's. Here k is in the reciprocal axes of the conventional cell."]}, "run_times": {"relaxation_and_ground_state": ["r²SCAN single point (20 atoms, 24 k-points, spin-polarised): 28 s on 4 vCPUs (AMD EPYC).", "r²SCAN single point, 20 runs (spin-polarised): from 15 s (20 atoms, 96 k-points, light settings) to 88 s (20 atoms, 200 k-points) on 16 vCPUs (AMD EPYC), summing to 13 min.", "r²SCAN relaxation (20 atoms, 96 k-points, spin-polarised, 6 steps): 52 s on 16 vCPUs (AMD EPYC).", "r²SCAN single point with band energies, 2 runs (20 atoms, 200 k-points, spin-polarised): 72 s (bands at 19 k-points) and 2.3 min (bands at 116 k-points) on 16 vCPUs (AMD EPYC).", "Together these used 4.6 vCPU-hours."]}}